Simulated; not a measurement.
{"formula": "BiScO3", "space_group": "R3m", "property": "refractive index and optical absorption", "method": {"name": "r²SCAN by independent particles, moved to HSE06's gap, without excitons, local fields, phonons or spin–orbit coupling", "program": "dft", "known_error": "In our tests on 54 crystals with direct gaps over 1.2 eV, it missed the refractive index measured below the gap by 3% on average, while Abbe numbers were about a quarter too high, and absorption near the edge was often only half the measured."}, "notes": ["The onsets share the error of HSE06's gap. In our tests on 56 compounds of Tl, Pb or Bi, HSE06 without spin–orbit coupling missed the measured gap by 0.5 eV on average, and was usually too wide.", "Coordinates of k are in the reciprocal axes of the conventional cell.", "The remaining notes are on the crystal's structure and ground state.", "With spin–orbit coupling a gap in r²SCAN is usually too narrow, so it needn't be nearer the real one than the gap without."], "caution": "Some of these results are doubtful; see the notes after them.", "structure": {"cell": {"a": 5.847, "c": 7.436}, "sites": [["Bi", "3a", 0, 0, 0], ["Sc", "3a", 0, 0, 0.4091], ["O", "9b", 0.1545, 0.8455, 0.198]], "relaxed_in": "r²SCAN", "starting_structure": "a calculated one from the Open Quantum Materials Database"}, "values": {"refractive_index_at_long_wavelengths": 2.17, "electronic_permittivity": 4.69, "refractive_index_at_589_nm": 2.23, "refractive_index_at_589_nm_by_polarisation": {"across c": 2.24, "along c": 2.2}, "birefringence_at_long_wavelengths": 0.028, "birefringence_at_589_nm": 0.04, "abbe_number": 25, "onset_of_direct_absorption_at_1_per_μm_eV": 4.65, "onset_above_band_gap_eV": 0.35, "onset_of_direct_absorption_at_10_per_μm_eV": 4.82, "direct_absorption_at_589_nm_per_μm": 0, "efficiency_of_an_ideal_solar_cell_0.5_μm_thick_by_direct_absorption_percent": 0.0}, "ground_state": {"method": "r²SCAN", "program": "dft", "energy_above_hull_meV_per_atom": 47, "magnetic_order": "none"}, "notes_on_the_results": {"notes": ["Every transition is moved up by 0.71 eV, which makes the least direct gap 4.65 eV, as in HSE06. The band gap in HSE06 is 4.30 eV, and without phonons nothing is absorbed between the two.", "The transition across r²SCAN's least direct gap, at a point near k = (0.48, 0.04, 0.5), is allowed: its Kane energy 2|p|²/m is 2.37 eV, as a mean over polarisations (2.8 across c and 1.6 along c).", "Up to 12 eV, the mean ε₂, smoothed by 0.1 eV, has peaks of 9.9 at 6.8 eV and 2.4 at 10.9 eV.", "Spin–orbit coupling, which is left out, narrows the least direct gap by 0.25 eV, and may move the onsets by as much.", "The remaining notes are on the crystal's structure and ground state.", "Another structure of this formula, one from the Materials Project in space group C2/c, lies 22 meV per atom below the crystal.", "Without spin–orbit coupling, a wide gap in r²SCAN of an oxide of Bi is typically within about 10% of the measured edge of absorption."]}, "run_times": {"this_property": ["HSE06 single point with band energies (5 atoms, 80 k-points, bands at 5 k-points): 9 s on 16 vCPUs (AMD EPYC).", "r²SCAN single point with independent-particle optics (5 atoms, 256 k-points, 44 bands, k·p interpolation between the k-points): 19 s on 4 vCPUs (AMD EPYC).", "r²SCAN single point with independent-particle optics (5 atoms, 256 k-points, 1 k-point for the optics, 15 empty bands): 7 s on 4 vCPUs (AMD EPYC).", "Together these used 4.1 vCPU-minutes."]}}